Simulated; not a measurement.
{"formula": "La4BiAsS2", "space_group": "P2/m", "property": "relaxed structure and formation energy", "method": {"name": "r²SCAN+rVV10", "program": "dft"}, "notes": ["A learned potential took the relaxation's first steps, and DFT finished it. No distortion of lower symmetry was looked for, except any that an order of spins or orbitals brings, so the crystal may be unstable against one.", "The values with spin–orbit coupling rest on a further run, with no atom moved. All the others leave it out.", "The hull is built from a list of measured and predicted phases of these elements, in the same method. Most of those were relaxed by a learned potential and then loosely by DFT, which in a few left the potential's cell as it was.", "Without spin–orbit coupling, which lowers free atoms of Tl, Pb, Bi and Po, the cohesive energy is too high.", "The states at the Fermi level are averaged over about 0.1 eV.", "A label such as La1 counts that element's sites, in the structure's order.", "Our list of phases has no other structure of this formula, so none was compared."], "values": {"formation_energy_eV_per_atom": -1.976, "energy_above_hull_meV_per_atom": 57, "cohesive_energy_eV_per_atom": 5.56, "band_gap_eV": 0.0, "states_at_fermi_level_per_eV_per_atom": 0.41, "unenhanced_sommerfeld_coefficient_mJ_per_K2_per_mol_of_atoms": 0.97, "density_g_per_cm3": 6.48, "volume_Å3_per_atom": 28.96, "magnetic_order": "none", "formation_energy_with_spin_orbit_eV_per_atom": -1.975, "band_gap_with_spin_orbit_eV": 0.0, "states_at_fermi_level_with_spin_orbit_per_eV_per_atom": 0.41, "dimensions_of_bonding": 3, "is_polar": false, "nearest_neighbours_Å": {"La–S": 2.96, "La–As": 3.07, "La–Bi": 3.18}, "neighbours": {"La1": "3 S (1 at 2.96 and 2 at 3.07 Å), 2 As at 3.07 Å and 1 Bi at 3.18 Å", "La2": "3 S (2 at 2.96 and 1 at 3.08 Å), 1 As at 3.07 Å, 2 Bi at 3.19 Å and 1 La at 4.02 Å [LaS₃As, with angles of 91, 93, 95 and 174°]", "Bi": "6 La (2 at 3.18 and 4 at 3.19 Å) [octahedron, angles 86 to 94°]", "As": "6 La at 3.07 Å", "S1": "6 La (4 at 3.07 and 2 at 3.08 Å)", "S2": "6 La at 2.96 Å"}, "lowest_mixture_of_other_formulas": [{"formula": "La3AsS2", "space_group": "Immm", "share_of_atoms": 0.75, "formation_energy_eV_per_atom": -2.275, "structure_is_from": "Alexandria"}, {"formula": "LaBi", "space_group": "Fm-3m", "share_of_atoms": 0.25, "formation_energy_eV_per_atom": -1.305, "structure_is_from": "the Materials Project"}], "energy_above_that_mixture_meV_per_atom": 57}, "structure": {"cell": {"a": 7.459, "b": 4.348, "c": 7.58, "beta": 109.52}, "sites": [["La", "2m", 0.2587, 0, 0.7414], ["La", "2n", 0.2686, 0.5, 0.2686], ["Bi", "1a", 0, 0, 0], ["As", "1f", 0, 0.5, 0.5], ["S", "1e", 0.5, 0.5, 0], ["S", "1g", 0.5, 0, 0.5]], "relaxed_in": "r²SCAN+rVV10", "before_relaxation": {"source": "a calculated one from the Alexandria database", "space_group": "P2/m", "cell": {"a": 7.497, "b": 4.362, "c": 7.597, "beta": 109.58}, "sites": [["La", "2m", 0.2601, 0, 0.7413], ["La", "2n", 0.2703, 0.5, 0.2696], ["Bi", "1a", 0, 0, 0], ["As", "1f", 0, 0.5, 0.5], ["S", "1e", 0.5, 0.5, 0], ["S", "1g", 0.5, 0, 0.5]]}}, "notes_on_the_results": {"notes": ["Through its 2 As and 3 S, La1 shares edges with 8 La, and corners with 9 La (La–As/S–La 93 to 180°). Through its 1 As and 3 S, La2 shares edges with 5 La, and corners with 10 La (La–S/As–La 93 to 180°). That count leaves out Bi.", "The formation energy is relative to double hcp La, rhombohedral Bi, grey As and orthorhombic S₈.", "No lower state came from starting with parallel spins."], "on_the_method": {"known_error": "On compounds with a large volume per atom in our tests, it missed measured formation enthalpies by 0.06 eV per atom and volumes by 1.7% on average. Its competing phases and elements may have used any of our builds. Put on one zero, their energies agreed within 0.13 meV per atom in nine of ten, but about one magnetic run in fifty ended in another state."}}, "run_times": {"relaxation_and_ground_state": ["The learned potential PET-MAD, first guess at the structure, which DFT may not use (8 atoms): 13 s on 4 vCPUs (AMD EPYC).", "r²SCAN+rVV10 single point, 2 runs (8 atoms): 10 s (48 k-points, spin-polarised) and 23 s (128 k-points, light settings) on 4 vCPUs.", "r²SCAN+rVV10 single point, 3 runs (8 atoms): from 9 s (384 k-points) to 12 s (128 k-points, spin-polarised, light settings) on 16 vCPUs, summing to 31 s.", "r²SCAN+rVV10 relaxation (8 atoms, 168 k-points, 4 steps): 18 s on 16 vCPUs (Intel Xeon).", "r²SCAN+rVV10 single point with band energies (8 atoms, 224 k-points, bands at 297 k-points): 14 s on 16 vCPUs (Intel Xeon).", "r²SCAN+rVV10 single point with density of states (8 atoms, 80 k-points, 640-point k-mesh for the density of states): 12 s on 16 vCPUs (Intel Xeon).", "r²SCAN+rVV10+SOC single point with density of states (8 atoms, 80 k-points, 640-point k-mesh for the density of states): 50 s on 16 vCPUs (Intel Xeon).", "Together these used 36 vCPU-minutes."]}}